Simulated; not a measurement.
{"material": "amorphous SiO₂/largely crystalline HfO₂ with an oxide layer of 50% Ba and 50% Sr", "family": "dipole layers between amorphous silica and largely crystalline hafnia", "design": {"dopant": "Ba", "codopant": "Sr", "share": 50}, "added_cations_1e14_per_cm2": {"Ba": 3.63, "Sr": 3.63}, "method": "Learned potentials made this structure. NEP89 quenched the two films, and PET-MAD relaxed them, and then, with every mass set to 25 u, melted the middle of the stack at 5000 K, held it at 3200 K for 4.5 ps, cooled it to 1400 K in 9 ps and then to 100 K, and relaxed it. r²SCAN at 500 eV (PAW, Γ point, dipole correction) then relaxed it for up to 12 steps, towards 0.12 eV/Å. Atoms tagged 0 stayed where the potentials put them, and those tagged 2 moved as one body. The undoped stacks' and crystalline oxides' values were calculated beforehand in the DFT code, with the same PAW files. A threshold shift is the vacuum step of a blank, which is the same stack with a layer of HfO₂, less this stack's.", "check_against_measurements": "This method missed its check: for six elements, differences between mean shifts were 0.32 V off, where 0.25 was allowed and predicting no change gives 0.44. That supports a large change's direction, and not its size. The other quantities are unchecked. No measured shift was compared for Ba. Measured with Sr alone, in other stacks: the most negative of five caps of unknown dose (Kirsch et al., Applied Physics Letters, 2008), whose shifts were 0.25 to 0.6 V in size (Sivasubramani et al., VLSI Symposium 2007).", "limits": "There is no silicon channel, gate metal or fixed charge, and the layer was put at the interface by hand. The potentials have no explicit long-range electrostatics. PET-MAD's energies favour large dipoles more than r²SCAN's do, so it probably exaggerates differences between layers. The slab's free faces can set its gap. The melt's height is fixed by an assumed volume for each oxide, which the added thickness mostly repeats.", "note": "This is one small glass. Its step scatters from glass to glass by 0.6 to 1.2 V, depending on the layer, so only the mean of many is a prediction. A state's shares are as the DFT code divides it among the atoms, and another division would give other shares.", "zero_of_the_shifts": "The blank only adds HfO₂ to HfO₂, which should shift nothing, yet its vacuum step lies 0.26 ± 0.05 V from that of the stack with no layer, for an unknown cause. So the zero of these shifts is unsure by about that much, and those from the blank were mostly more negative than the measured ones.", "threshold_shift_of_all_cells_V": {"mean": -1.174, "standard_error": 0.09, "cells": 127, "mean_from_the_stack_with_no_layer": -0.912}, "r2SCAN": {"vacuum_step_hafnia_less_silica_eV": 0.155, "slab_gap_eV": 3.677, "highest_filled_state_shares": {"O": 0.94, "Si": 0.0, "Hf": 0.05, "Ba": 0.0, "Sr": 0.0}, "lowest_empty_state_shares": {"O": 0.7, "Si": 0.24, "Hf": 0.0, "Ba": 0.01, "Sr": 0.04}, "threshold_shift_V": -1.851, "largest_force_left_eV_per_angstrom": 0.21, "dopants": {"Ba": {"effective_coordination_number": 5.74, "oxygen_bond_angstrom": 2.717, "share_of_its_oxygens_on_Si": 0.55, "share_of_its_oxygens_on_Hf": 0.5}, "Sr": {"effective_coordination_number": 5.41, "oxygen_bond_angstrom": 2.495, "share_of_its_oxygens_on_Si": 0.5, "share_of_its_oxygens_on_Hf": 0.55}}, "Si_O_Si_bridges": 43, "oxygens_on_one_Si": 10, "O_O_bonds": 0}, "structure_from_the_learned_potentials": {"cell_angstrom": [10.5, 10.5, 29.0], "elements": "O O O O O Si Si O O O O O O O Si O O Si O O O Si Si Si Si O O Si O O O Si O Si O O O O O O O Si O O O Si O Si O O Si Si O O Si O Si O O Si Si O O O Si O Si O O Si O Si O O O O Hf Hf O Hf Hf O O O O O O O O Hf O O Hf Hf O Hf O Hf Hf O O O Hf O Hf Hf O Hf O Hf O O O O Hf O Hf Hf O Hf O Hf O Hf O O O O O O O O O O O O O O O Hf Hf Hf O O Ba Ba Ba Sr Sr Sr O O O Ba O O O Sr O O", "tags": "0001000011000001111000010111010011111001001001101011111011010011100111102112122122111112222121222111112112221121221212221112111222121122212121121111111111111111", "positions_angstrom": [[8.595, 2.858, 5.058], [7.49, 2.323, 7.368], [4.572, 2.184, 7.652], [4.467, 8.985, 10.152], [8.938, 7.068, 8.309], [7.246, 3.088, 5.959], [4.482, 1.883, 6.063], [7.182, 4.684, 6.242], [7.653, 3.75, 11.713], [5.898, 0.065, 8.808], [0.291, 10.341, 7.722], [3.583, 8.041, 5.606], [9.866, 8.601, 6.016], [5.073, 6.066, 6.17], [10.054, 2.414, 5.66], [2.079, 4.177, 11.684], [0.302, 6.108, 12.18], [4.908, 1.37, 9.013], [3.429, 0.826, 9.457], [5.875, 2.416, 5.379], [7.478, 7.368, 6.208], [3.532, 6.531, 6.21], [8.811, 2.454, 8.29], [4.793, 6.861, 13.522], [6.568, 6.095, 6.745], [8.448, 3.79, 9.097], [1.85, 9.512, 10.256], [5.069, 2.216, 11.906], [2.935, 6.519, 7.731], [3.54, 4.994, 9.771], [10.207, 0.818, 5.322], [3.209, 9.513, 6.194], [3.786, 6.162, 12.287], [10.143, 9.524, 13.984], [0.716, 10.465, 13.262], [3.878, 1.288, 12.402], [9.099, 1.201, 9.199], [2.65, 5.409, 5.396], [6.499, 6.269, 8.366], [5.489, 2.144, 10.301], [4.184, 0.282, 5.818], [2.167, 3.931, 5.937], [1.077, 5.621, 9.614], [8.343, 9.506, 7.835], [10.048, 2.59, 7.27], [7.67, 6.834, 9.302], [6.355, 1.955, 12.92], [9.527, 10.202, 8.732], [8.24, 5.918, 10.521], [0.786, 3.398, 5.234], [3.602, 4.81, 11.407], [3.151, 9.698, 9.387], [9.411, 9.651, 10.313], [6.981, 8.139, 9.916], [0.775, 5.042, 11.134], [2.064, 4.099, 7.572], [6.026, 9.448, 10.014], [4.16, 6.473, 15.022], [1.741, 9.798, 5.598], [8.607, 4.315, 10.585], [8.673, 8.107, 7.04], [3.147, 9.31, 7.796], [10.131, 3.894, 10.978], [4.556, 8.43, 13.336], [8.457, 10.304, 11.544], [3.262, 2.797, 5.533], [2.335, 5.307, 8.642], [6.851, 10.176, 11.226], [8.754, 1.36, 11.902], [7.904, 2.507, 12.756], [9.635, 9.91, 15.493], [0.245, 10.005, 6.132], [3.874, 2.722, 23.875], [4.776, 2.67, 20.23], [4.984, 4.244, 18.087], [1.432, 2.721, 23.936], [8.931, 0.844, 19.791], [2.582, 4.471, 23.51], [9.082, 7.97, 21.921], [8.598, 8.294, 16.425], [10.493, 6.22, 22.412], [9.123, 9.726, 23.872], [4.657, 6.221, 20.263], [7.568, 7.937, 18.114], [8.427, 6.656, 15.439], [1.553, 6.266, 16.486], [2.606, 9.673, 19.828], [9.122, 2.725, 23.874], [6.681, 2.723, 23.929], [2.581, 0.97, 23.509], [6.362, 0.973, 22.111], [7.785, 6.212, 20.023], [7.828, 4.472, 23.503], [3.895, 4.466, 19.691], [1.432, 9.719, 23.934], [10.495, 2.722, 22.406], [9.084, 0.979, 21.918], [8.778, 4.557, 19.886], [0.742, 2.866, 18.326], [4.764, 8.203, 17.93], [2.441, 7.324, 18.611], [7.703, 9.617, 19.965], [2.581, 7.969, 23.512], [10.102, 1.145, 18.202], [0.793, 6.17, 18.374], [5.243, 6.223, 22.401], [6.358, 4.473, 22.112], [7.828, 7.972, 23.504], [10.068, 7.867, 17.969], [3.714, 0.813, 19.791], [3.834, 0.973, 21.924], [0.004, 7.972, 14.053], [6.682, 6.223, 23.927], [3.875, 9.725, 23.881], [8.842, 7.924, 19.782], [3.833, 7.977, 21.925], [3.869, 8.092, 19.789], [7.831, 0.973, 23.501], [1.11, 0.972, 22.12], [10.497, 9.72, 22.405], [10.393, 6.328, 20.258], [6.099, 2.47, 18.242], [2.33, 1.744, 18.769], [5.244, 2.722, 22.403], [2.741, 9.122, 16.024], [0.532, 2.927, 16.408], [10.165, 2.761, 20.258], [1.108, 4.473, 22.124], [1.434, 6.22, 23.942], [3.877, 6.223, 23.878], [7.501, 0.862, 18.265], [6.682, 9.723, 23.929], [2.015, 4.545, 18.995], [9.898, 4.646, 18.176], [9.079, 4.478, 21.919], [3.83, 4.477, 21.922], [9.123, 6.222, 23.883], [7.549, 3.068, 19.526], [1.11, 7.967, 22.123], [6.387, 9.616, 18.328], [5.243, 9.724, 22.406], [3.242, 7.417, 16.599], [5.14, 9.681, 20.227], [6.359, 7.974, 22.113], [4.865, 10.448, 14.805], [0.155, 4.869, 14.908], [2.043, 8.206, 12.448], [8.796, 1.622, 16.137], [1.17, 9.861, 17.927], [8.476, 6.972, 12.959], [4.675, 3.797, 12.002], [8.758, 9.476, 12.917], [6.25, 6.248, 13.434], [6.374, 5.178, 15.928], [6.654, 2.749, 16.429], [8.664, 2.984, 14.049], [10.184, 9.74, 20.241], [1.618, 1.286, 11.529], [6.952, 9.531, 16.27], [4.916, 0.758, 18.129]]}, "structure_after_r2SCAN": {"cell_angstrom": [10.5, 10.5, 29.0], "elements": "O O O O O Si Si O O O O O O O Si O O Si O O O Si Si Si Si O O Si O O O Si O Si O O O O O O O Si O O O Si O Si O O Si Si O O Si O Si O O Si Si O O O Si O Si O O Si O Si O O O O Hf Hf O Hf Hf O O O O O O O O Hf O O Hf Hf O Hf O Hf Hf O O O Hf O Hf Hf O Hf O Hf O O O O Hf O Hf Hf O Hf O Hf O Hf O O O O O O O O O O O O O O O Hf Hf Hf O O Ba Ba Ba Sr Sr Sr O O O Ba O O O Sr O O", "tags": "0001000011000001111000010111010011111001001001101011111011010011100111102112122122111112222121222111112112221121221212221112111222121122212121121111111111111111", "positions_angstrom": [[8.595, 2.858, 5.058], [7.49, 2.323, 7.368], [4.572, 2.184, 7.652], [4.478, 8.977, 10.124], [8.938, 7.068, 8.309], [7.246, 3.088, 5.959], [4.482, 1.883, 6.063], [7.182, 4.684, 6.242], [7.549, 3.701, 11.549], [5.884, 0.081, 8.793], [0.291, 10.341, 7.722], [3.583, 8.041, 5.606], [9.866, 8.601, 6.016], [5.073, 6.066, 6.17], [10.054, 2.414, 5.66], [2.042, 4.327, 11.689], [0.352, 6.364, 12.079], [4.869, 1.358, 9.008], [3.394, 0.798, 9.429], [5.875, 2.416, 5.379], [7.478, 7.368, 6.208], [3.532, 6.531, 6.21], [8.811, 2.454, 8.29], [4.94, 6.906, 13.25], [6.568, 6.095, 6.745], [8.57, 3.825, 9.065], [1.857, 9.457, 10.292], [4.977, 2.229, 11.867], [2.935, 6.519, 7.731], [3.529, 4.918, 9.717], [10.207, 0.818, 5.322], [3.209, 9.513, 6.194], [3.849, 6.278, 12.06], [10.097, 9.582, 13.951], [0.687, 10.448, 13.179], [3.798, 1.276, 12.32], [9.088, 1.2, 9.19], [2.65, 5.409, 5.396], [6.499, 6.269, 8.366], [5.414, 2.185, 10.269], [4.184, 0.282, 5.818], [2.167, 3.931, 5.937], [1.046, 5.627, 9.555], [8.343, 9.506, 7.835], [10.048, 2.59, 7.27], [7.659, 6.858, 9.294], [6.28, 1.95, 12.84], [9.527, 10.202, 8.732], [8.212, 5.937, 10.496], [0.786, 3.398, 5.234], [3.585, 4.856, 11.36], [3.138, 9.66, 9.402], [9.416, 9.672, 10.312], [6.994, 8.172, 9.894], [0.763, 5.201, 11.123], [2.064, 4.099, 7.572], [6.018, 9.465, 10.005], [4.286, 6.428, 14.707], [1.741, 9.798, 5.598], [8.59, 4.351, 10.564], [8.673, 8.107, 7.04], [3.147, 9.31, 7.796], [10.083, 4.066, 11.116], [4.787, 8.486, 13.145], [8.446, 10.344, 11.518], [3.262, 2.797, 5.533], [2.335, 5.307, 8.642], [6.855, 10.221, 11.18], [8.736, 1.399, 11.884], [7.803, 2.533, 12.663], [9.655, 10.0, 15.445], [0.245, 10.005, 6.132], [3.876, 2.583, 23.513], [4.808, 2.533, 19.825], [4.843, 4.108, 17.63], [1.434, 2.582, 23.574], [8.996, 0.652, 19.471], [2.584, 4.332, 23.148], [9.084, 7.831, 21.56], [8.655, 8.15, 16.113], [10.495, 6.081, 22.05], [9.124, 9.586, 23.51], [4.685, 6.077, 19.889], [7.611, 7.804, 17.777], [8.375, 6.472, 15.192], [1.673, 6.089, 16.141], [2.629, 9.524, 19.434], [9.124, 2.586, 23.512], [6.682, 2.584, 23.567], [2.582, 0.831, 23.147], [6.363, 0.834, 21.749], [7.822, 6.118, 19.729], [7.83, 4.333, 23.141], [3.9, 4.34, 19.321], [1.434, 9.58, 23.572], [10.497, 2.583, 22.044], [9.086, 0.84, 21.556], [8.821, 4.482, 19.486], [0.756, 2.735, 17.978], [4.807, 8.1, 17.586], [2.497, 7.173, 18.273], [7.747, 9.46, 19.633], [2.583, 7.83, 23.15], [10.112, 1.016, 17.873], [0.853, 6.041, 18.019], [5.245, 6.084, 22.04], [6.359, 4.334, 21.75], [7.83, 7.832, 23.142], [10.125, 7.722, 17.6], [3.712, 0.66, 19.432], [3.836, 0.834, 21.562], [-0.162, 8.014, 14.168], [6.683, 6.084, 23.565], [3.876, 9.586, 23.519], [8.885, 7.776, 19.431], [3.834, 7.838, 21.563], [3.909, 7.956, 19.444], [7.833, 0.834, 23.139], [1.112, 0.832, 21.758], [10.498, 9.581, 22.043], [10.426, 6.188, 19.883], [5.967, 2.352, 17.828], [2.337, 1.612, 18.417], [5.246, 2.583, 22.041], [2.732, 8.928, 15.612], [0.582, 2.752, 16.056], [10.091, 2.629, 19.88], [1.11, 4.334, 21.762], [1.436, 6.081, 23.58], [3.879, 6.084, 23.516], [7.434, 0.835, 18.098], [6.684, 9.584, 23.568], [2.011, 4.398, 18.686], [9.964, 4.539, 17.758], [9.081, 4.339, 21.557], [3.832, 4.337, 21.56], [9.124, 6.083, 23.521], [7.473, 3.335, 18.714], [1.111, 7.828, 21.761], [6.433, 9.492, 18.018], [5.245, 9.584, 22.044], [3.328, 7.284, 16.287], [5.163, 9.556, 19.878], [6.361, 7.834, 21.751], [4.94, 10.562, 14.793], [0.102, 4.759, 14.711], [2.153, 8.289, 12.721], [8.701, 1.598, 15.976], [1.173, 9.744, 17.524], [8.503, 7.04, 12.814], [4.586, 3.805, 12.02], [8.726, 9.531, 12.894], [6.331, 6.183, 13.064], [6.375, 4.881, 15.432], [6.34, 2.352, 15.942], [8.49, 3.097, 13.96], [10.236, 9.584, 19.873], [1.585, 1.246, 11.442], [7.033, 9.466, 15.995], [4.867, 0.551, 17.738]]}, "run_times": ["melt and quench of 2 cells with the learned potential PET-MAD, 64 runs (160 atoms): 2,020 to 5,320 s each on 4 vCPUs (AMD EPYC, Intel Xeon).", "r²SCAN relaxation, 127 runs (160 atoms): 115 to 1,219 s each on 16 vCPUs (AMD EPYC, Intel Xeon).", "HSE06 single point, 4 runs (160 atoms): 393 to 486 s each on 16 vCPUs (AMD EPYC)."]}